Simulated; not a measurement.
{"material": "amorphous SiO₂/largely crystalline HfO₂ with an oxide layer of Ca, at 3.6×10¹⁴ cations/cm²", "family": "thinner and thicker dipole layers between amorphous silica and largely crystalline hafnia", "design": {"dopant": "Ca", "codopant": null, "share": 50, "cations": 4}, "added_cations_1e14_per_cm2": {"Ca": 3.63}, "method": "Learned potentials made this structure. NEP89 quenched the two films, and PET-MAD relaxed them, and then, with every mass set to 25 u, melted the middle of the stack at 5000 K, held it at 3200 K for 4.5 ps, cooled it to 1400 K in 9 ps and then to 100 K, and relaxed it. r²SCAN at 500 eV (PAW, Γ point, dipole correction) then relaxed it for up to 12 steps, towards 0.12 eV/Å. Atoms tagged 0 stayed where the potentials put them, and those tagged 2 moved as one body. The undoped stacks' and crystalline oxides' values were calculated beforehand in the DFT code, with the same PAW files. A threshold shift is the vacuum step of a blank, which is the same stack with a layer of HfO₂, less this stack's. The blank's layer has as many cations as this one. What HSE06 adds to the blank is taken from a blank with eight. No cell was tested for whether bonds still join the silica to the hafnia.", "check_against_measurements": "At this dose the method failed its check. With La, Al and Y, mean shifts from the blank were 0.165 V off, where predicting no shift gives 0.166, though the three came out in the measured order. From the stack with no layer, which wasn't the check's zero, they were 0.05 V off. The measured values were interpolated or scaled from other doses, and the other elements and quantities are unchecked at this one. No measured shift was compared for Ca.", "limits": "There is no silicon channel, gate metal or fixed charge, and the layer was put at the interface by hand. The potentials have no explicit long-range electrostatics. PET-MAD's energies favour large dipoles more than r²SCAN's do, so it probably exaggerates differences between layers. The slab's free faces can set its gap. The melt's height is fixed by an assumed volume for each oxide, which the added thickness mostly repeats.", "note": "This is one small glass. Its step scatters from glass to glass by 0.6 to 1.2 V, depending on the layer, so only the mean of many is a prediction. A state's shares are as the DFT code divides it among the atoms, and another division would give other shares.", "zero_of_the_shifts": "The blank only adds HfO₂ to HfO₂, which should shift nothing, yet its vacuum step lies 0.21 ± 0.05 V from that of the stack with no layer, for an unknown cause. So the zero of these shifts is unsure by about that much, and those from the blank were mostly more negative than the measured ones.", "threshold_shift_of_all_cells_V": {"mean": -0.455, "standard_error": 0.08, "cells": 128, "mean_from_the_stack_with_no_layer": -0.241}, "r2SCAN": {"vacuum_step_hafnia_less_silica_eV": -0.68, "slab_gap_eV": 4.244, "highest_filled_state_shares": {"O": 0.94, "Si": 0.0, "Hf": 0.06, "Ca": 0.01}, "lowest_empty_state_shares": {"O": 0.59, "Si": 0.11, "Hf": 0.14, "Ca": 0.16}, "threshold_shift_V": -1.022, "largest_force_left_eV_per_angstrom": 0.462, "dopants": {"Ca": {"effective_coordination_number": 4.33, "oxygen_bond_angstrom": 2.341, "share_of_its_oxygens_on_Si": 0.71, "share_of_its_oxygens_on_Hf": 0.5}}, "Si_O_Si_bridges": 42, "oxygens_on_one_Si": 12, "O_O_bonds": 0}, "structure_from_the_learned_potentials": {"cell_angstrom": [10.5, 10.5, 27.0], "elements": "O Si Si O O Si Si O O Si O O Si O O O O O Si O O O O O O O O O Si O O Si O O O Si Si O O O Si O O O Si O O Si O O Si Si Si O Si O O O O Si O O Si Si Si O Si Si O O O O O O Hf O Hf Hf O O O O Hf Hf O Hf O O O O O O Hf Hf O O Hf Hf O O Hf O O Hf Hf O O O O Hf Hf O O Hf O O Hf O O O O O Hf O O Hf O Hf O Hf O O O O Hf O O O Hf O O O O Hf O Ca O O Ca O Ca Ca", "tags": "01110100000101101000111101010101000000001111011110100011100101011101100111221122212122111222121122112212222111121121112212121211122222121122112111111111", "positions_angstrom": [[0.079, 10.281, 7.437], [5.307, 0.036, 14.638], [9.211, 6.277, 11.536], [1.13, 3.863, 9.662], [1.404, 2.57, 7.234], [6.851, 3.829, 8.722], [5.028, 10.358, 6.802], [2.867, 2.865, 5.124], [10.083, 4.404, 7.457], [9.795, 4.608, 5.846], [2.537, 8.238, 8.206], [6.368, 2.087, 12.17], [1.362, 2.436, 5.612], [8.6, 9.31, 9.259], [6.62, 10.329, 13.574], [9.0, 10.304, 5.278], [9.333, 7.966, 11.898], [5.268, 10.115, 8.381], [1.043, 3.939, 8.033], [8.203, 4.44, 5.495], [0.437, 8.711, 9.879], [6.443, 5.438, 8.641], [9.146, 2.691, 11.95], [1.527, 6.441, 9.849], [4.459, 1.349, 6.498], [0.187, 0.744, 12.135], [0.972, 0.906, 5.222], [5.532, 7.725, 9.771], [0.024, 10.211, 5.8], [2.008, 9.695, 12.767], [4.045, 9.175, 6.269], [6.77, 0.528, 12.079], [6.815, 3.069, 7.278], [0.403, 8.743, 5.279], [2.076, 5.134, 7.639], [9.358, 0.05, 8.49], [3.682, 5.298, 7.861], [0.218, 3.483, 5.085], [10.279, 6.094, 5.396], [7.656, 1.917, 5.159], [5.511, 6.077, 9.843], [2.728, 1.52, 11.53], [8.196, 3.819, 9.664], [2.567, 4.759, 11.716], [0.621, 7.326, 6.019], [4.019, 5.45, 9.426], [8.312, 0.29, 11.642], [5.122, 9.33, 9.882], [6.094, 10.112, 10.92], [2.228, 7.192, 5.808], [1.791, 0.878, 12.602], [4.264, 2.882, 5.97], [7.805, 0.562, 6.024], [8.265, 0.832, 7.569], [9.495, 1.294, 11.196], [5.885, 3.109, 9.801], [9.0, 6.724, 9.944], [6.435, 10.212, 6.019], [4.238, 3.925, 7.227], [3.594, 9.3, 12.459], [4.31, 6.599, 7.107], [0.083, 5.451, 11.712], [3.308, 7.849, 6.817], [1.354, 5.107, 10.752], [1.192, 7.671, 8.879], [9.827, 1.119, 9.631], [7.058, 3.302, 5.707], [9.4, 8.289, 10.229], [3.753, 9.388, 10.795], [5.545, 3.432, 5.09], [0.199, 7.421, 7.603], [5.403, 9.131, 15.496], [7.549, 9.336, 17.205], [5.775, 5.35, 11.268], [4.275, 3.749, 20.389], [0.393, 3.752, 21.863], [5.534, 8.906, 17.574], [2.875, 7.256, 16.27], [5.691, 5.504, 19.906], [3.161, 5.499, 20.101], [2.835, 0.248, 21.912], [8.505, 7.754, 14.737], [6.939, 1.998, 21.489], [0.328, 5.477, 17.849], [8.412, 5.499, 20.101], [6.94, 8.998, 21.49], [9.954, 0.331, 18.294], [9.252, 0.246, 14.577], [6.61, 4.044, 16.866], [8.084, 7.248, 21.913], [5.644, 3.752, 21.861], [5.688, 2.002, 19.904], [7.291, 3.769, 11.43], [1.69, 8.997, 21.491], [8.617, 3.338, 14.551], [9.649, 3.683, 18.293], [1.69, 5.498, 21.492], [4.276, 7.249, 20.39], [1.806, 7.132, 14.655], [7.613, 1.72, 17.165], [1.69, 1.998, 21.489], [0.394, 0.252, 21.863], [1.468, 1.746, 13.949], [9.527, 3.749, 20.389], [9.526, 7.251, 20.39], [0.393, 7.254, 21.866], [0.439, 2.003, 19.906], [4.403, 7.267, 18.208], [9.358, 5.499, 16.417], [5.308, 5.435, 17.553], [5.638, 2.036, 17.522], [3.162, 8.998, 20.101], [8.068, 5.505, 12.297], [8.508, 3.603, 16.477], [8.085, 0.248, 21.912], [1.978, 0.658, 17.89], [8.529, 7.476, 16.671], [4.507, 3.635, 18.225], [2.834, 7.246, 21.914], [3.161, 2.001, 20.1], [1.564, 7.07, 17.701], [8.412, 9.0, 20.101], [9.949, 1.968, 14.027], [2.836, 3.748, 21.915], [9.602, 7.174, 18.363], [9.525, 0.25, 20.388], [4.95, 0.241, 18.181], [8.903, 0.21, 16.599], [2.979, 9.096, 16.847], [4.275, 0.25, 20.388], [5.643, 0.253, 21.862], [0.441, 5.504, 19.907], [8.412, 2.0, 20.099], [5.643, 7.252, 21.865], [1.194, 9.341, 17.898], [0.44, 9.002, 19.905], [10.301, 9.055, 16.448], [6.678, 6.932, 17.148], [6.94, 5.498, 21.491], [5.69, 9.002, 19.906], [4.256, 5.812, 15.871], [5.284, 1.31, 15.619], [8.086, 3.748, 21.914], [0.829, 2.22, 17.864], [4.253, 7.912, 12.941], [3.916, 3.137, 10.832], [1.624, 3.994, 17.489], [10.135, 2.071, 16.203], [3.259, 5.964, 13.43], [4.192, 0.008, 13.444], [0.016, 8.656, 14.08], [6.621, 7.895, 13.677]]}, "structure_after_r2SCAN": {"cell_angstrom": [10.5, 10.5, 27.0], "elements": "O Si Si O O Si Si O O Si O O Si O O O O O Si O O O O O O O O O Si O O Si O O O Si Si O O O Si O O O Si O O Si O O Si Si Si O Si O O O O Si O O Si Si Si O Si Si O O O O O O Hf O Hf Hf O O O O Hf Hf O Hf O O O O O O Hf Hf O O Hf Hf O O Hf O O Hf Hf O O O O Hf Hf O O Hf O O Hf O O O O O Hf O O Hf O Hf O Hf O O O O Hf O O O Hf O O O O Hf O Ca O O Ca O Ca Ca", "tags": "01110100000101101000111101010101000000001111011110100011100101011101100111221122212122111222121122112212222111121121112212121211122222121122112111111111", "positions_angstrom": [[0.079, 10.281, 7.437], [5.531, 0.109, 14.468], [9.187, 6.283, 11.486], [1.129, 3.851, 9.652], [1.404, 2.57, 7.234], [6.897, 3.817, 8.724], [5.028, 10.358, 6.802], [2.867, 2.865, 5.124], [10.083, 4.404, 7.457], [9.795, 4.608, 5.846], [2.537, 8.238, 8.206], [6.641, 1.971, 12.158], [1.362, 2.436, 5.612], [8.598, 9.3, 9.213], [6.823, 10.174, 13.492], [9.0, 10.304, 5.278], [9.394, 7.948, 11.82], [5.268, 10.115, 8.381], [1.043, 3.939, 8.033], [8.203, 4.44, 5.495], [0.441, 8.731, 9.846], [6.445, 5.406, 8.672], [9.254, 2.711, 11.786], [1.517, 6.448, 9.854], [4.459, 1.349, 6.498], [0.46, 0.914, 11.922], [0.972, 0.906, 5.222], [5.628, 7.693, 9.728], [0.024, 10.211, 5.8], [2.203, 9.802, 12.648], [4.045, 9.175, 6.269], [7.014, 0.405, 12.027], [6.815, 3.069, 7.278], [0.403, 8.743, 5.279], [2.076, 5.134, 7.639], [9.358, 0.05, 8.49], [3.682, 5.298, 7.861], [0.218, 3.483, 5.085], [10.279, 6.094, 5.396], [7.656, 1.917, 5.159], [5.523, 6.061, 9.864], [3.001, 1.429, 11.209], [8.253, 3.819, 9.627], [2.54, 4.706, 11.668], [0.621, 7.326, 6.019], [4.019, 5.469, 9.416], [8.553, 0.2, 11.556], [5.258, 9.306, 9.85], [6.286, 10.064, 10.842], [2.228, 7.192, 5.808], [2.06, 0.968, 12.363], [4.264, 2.882, 5.97], [7.805, 0.562, 6.024], [8.265, 0.832, 7.569], [9.643, 1.293, 11.107], [5.956, 3.09, 9.823], [8.993, 6.72, 9.882], [6.435, 10.212, 6.019], [4.238, 3.925, 7.227], [3.785, 9.377, 12.408], [4.31, 6.599, 7.107], [0.03, 5.406, 11.667], [3.308, 7.849, 6.817], [1.323, 5.105, 10.74], [1.194, 7.675, 8.873], [9.891, 1.154, 9.537], [7.058, 3.302, 5.707], [9.405, 8.28, 10.175], [3.912, 9.321, 10.767], [5.545, 3.432, 5.09], [0.199, 7.421, 7.603], [5.41, 9.246, 15.419], [7.97, 9.647, 16.722], [5.651, 5.336, 11.314], [4.86, 4.051, 19.963], [0.978, 4.053, 21.438], [6.155, 9.167, 17.386], [3.44, 7.815, 15.526], [6.275, 5.806, 19.48], [3.745, 5.8, 19.675], [3.419, 0.549, 21.486], [8.802, 7.74, 14.424], [7.523, 2.3, 21.064], [1.055, 5.794, 17.401], [8.997, 5.801, 19.675], [7.524, 9.299, 21.064], [10.42, 0.576, 17.839], [9.445, 0.674, 14.2], [7.121, 4.444, 16.412], [8.669, 7.549, 21.487], [6.228, 4.053, 21.435], [6.272, 2.303, 19.478], [7.372, 3.695, 11.405], [2.274, 9.298, 21.065], [9.134, 3.78, 14.244], [10.262, 3.995, 17.89], [2.274, 5.799, 21.066], [4.861, 7.551, 19.964], [2.157, 7.013, 14.289], [8.06, 2.087, 16.833], [2.274, 2.3, 21.063], [0.978, 0.553, 21.437], [1.857, 1.954, 13.632], [10.111, 4.051, 19.963], [10.11, 7.552, 19.964], [0.977, 7.555, 21.44], [1.023, 2.304, 19.48], [4.881, 7.61, 17.774], [9.964, 5.825, 16.114], [5.782, 5.773, 17.093], [6.105, 2.319, 17.167], [3.746, 9.3, 19.675], [8.002, 5.525, 12.2], [9.032, 3.973, 16.171], [8.669, 0.549, 21.486], [2.431, 0.805, 17.534], [9.068, 7.749, 16.332], [5.033, 3.964, 17.792], [3.419, 7.547, 21.488], [3.746, 2.302, 19.674], [2.277, 7.409, 17.124], [8.996, 9.301, 19.675], [10.343, 2.312, 13.727], [3.42, 4.05, 21.489], [10.348, 7.583, 17.931], [10.11, 0.551, 19.962], [5.416, 0.525, 17.824], [9.274, 0.561, 16.18], [2.658, 9.552, 15.688], [4.859, 0.551, 19.962], [6.227, 0.555, 21.436], [1.025, 5.805, 19.481], [8.996, 2.302, 19.674], [6.227, 7.554, 21.439], [1.483, 9.529, 17.326], [1.024, 9.304, 19.479], [10.472, 9.303, 15.934], [7.225, 7.242, 16.943], [7.524, 5.799, 21.065], [6.274, 9.304, 19.48], [4.989, 6.282, 15.278], [5.693, 1.454, 15.322], [8.67, 4.049, 21.488], [1.374, 2.428, 17.442], [4.403, 8.035, 13.056], [3.866, 3.218, 10.556], [2.203, 4.204, 17.03], [10.581, 2.346, 15.838], [3.702, 5.84, 13.152], [4.418, 0.139, 13.276], [0.381, 8.634, 13.753], [6.676, 7.624, 13.928]]}, "run_times": ["melt and quench of 2 cells with the learned potential PET-MAD, 64 runs (152 atoms): 1,801 to 5,402 s each on 4 vCPUs (AMD EPYC, Intel Xeon).", "r²SCAN relaxation, 128 runs (152 atoms): 85 to 883 s each on 16 vCPUs (AMD EPYC, Intel Xeon).", "HSE06 single point, 4 runs (152 atoms): 352 to 643 s each on 16 vCPUs (AMD EPYC, Intel Xeon)."]}